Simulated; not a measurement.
{"formula": "Ba6Mo3O14", "space_group": "P3", "property": "band gap and magnetic moments under pressure", "method": {"name": "r²SCAN+U (U = 2.7 eV on Mo), from cells of slightly less and more volume with the shape and atoms relaxed, at 0 K", "program": "dft", "known_error": "In our tests of r²SCAN on nine mostly stiff crystals without moments, the gap's dE/d ln V was on average 1.0 eV from the measured one and its dE/dP 7 meV per GPa, though a soft crystal's error per GPa can be many times that, and those tests say nothing of a magnet's slopes."}, "notes": ["The remaining notes are on the crystal's structure and ground state.", "The gap in r²SCAN+U may be too narrow, but a U on Mo or W can also open a gap in a crystal that is really a metal.", "r²SCAN+U can choose the wrong magnetic order, or give one to a crystal that really has none."], "caution": "Some of these results are doubtful; see the notes after them.", "structure": {"cell": {"a": 9.785, "c": 5.069}, "sites": [["Ba", "3d", 0.0044, 0.4311, 0], ["Ba", "3d", 0.3286, 0.2318, 0.5406], ["Mo", "1a", 0, 0, 0.0935], ["Mo", "1b", "1/3", "2/3", 0.5609], ["Mo", "1c", "2/3", "1/3", 0.2672], ["O", "1a", 0, 0, 0.7437], ["O", "1b", "1/3", "2/3", 0.2118], ["O", "3d", 0.0596, 0.1917, 0.213], ["O", "3d", 0.2009, 0.7246, 0.685], ["O", "3d", 0.4618, 0.2742, 0.0511], ["O", "3d", 0.523, 0.1281, 0.4827]], "relaxed_in": "r²SCAN+U (U = 2.7 eV on Mo)", "starting_structure": "a calculated one from the Alexandria database"}, "values": {"gap_slope_with_pressure_meV_per_GPa": -42.5, "gap_slope_with_log_volume_eV": 2.02, "least_direct_gap_slope_with_log_volume_eV": 1.98, "log_moment_slope_with_log_volume": 0.04, "hydrostatic_bulk_modulus_GPa": 47.6}, "ground_state": {"method": "r²SCAN+U", "program": "dft", "energy_above_hull_meV_per_atom": 94, "band_gap_eV": 1.12, "magnetic_order": "antiferromagnetic", "kind_of_order_is_decided_in_this_method": false}, "notes_on_the_results": {"notes": ["With 2% less and more volume (steps of 0.02 in ln V), and the shape and atoms relaxed, in the same magnetic order, the pressure changes by +1.02 and −0.89 GPa, which is a bulk modulus of 47.6 GPa. Each 1% of volume changes a by 0.29% and c by 0.43%.", "The r²SCAN+U gap changes by −40 meV when squeezed and by +41 meV when stretched, so dE/d ln V is 2.02 eV and dE/dP is −42.5 meV per GPa.", "The least direct gap changes by −39 meV when squeezed and by +40 meV when stretched, so its dE/d ln V is 1.98 eV and its dE/dP is −41.7 meV per GPa.", "The integral of the spin density's size, which is 0.09 μB per atom, changes by −0.10% when squeezed and by +0.08% when stretched, so d ln m/d ln V is 0.04.", "Its elastic constants didn't settle whether the structure is mechanically stable, and these results are for it with its symmetry kept.", "The remaining notes are on the crystal's structure and ground state.", "Started from a learned potential's guess instead, DFT relaxes the crystal into another form, with space group P1 and 18.38 Å³ per atom, which is 5 meV per atom lower."]}, "run_times": {"this_property": ["r²SCAN+U relaxation in a fixed cell, 5 runs (46 atoms, 4×4×4 k-mesh, spin-polarised): from 5.4 min (3 steps) to 15 min (7 steps) on 16 vCPUs (AMD EPYC), summing to 51 min.", "r²SCAN+U single point with band energies, 3 runs (46 atoms, 4×4×4 k-mesh, bands at 37 k-points, spin-polarised): 3.1 to 4.3 min each on 16 vCPUs (AMD EPYC), summing to 11 min.", "Together these used 17 vCPU-hours."]}}